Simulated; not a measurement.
{"formula": "Bi3NiMn2O9", "space_group": "C2/c", "property": "relaxed structure and formation energy", "method": {"name": "r²SCAN+U (U = 2.4 eV on Ni and 1.7 eV on Mn)", "program": "dft", "known_error": "On oxides and halides with a U in our tests, it missed measured formation enthalpies by 0.03 eV per atom and volumes by 1% on average. Its competing phases and elements may have used any of our builds. Put on one zero, their energies agreed within 0.13 meV per atom in nine of ten, but about one magnetic run in fifty ended in another state."}, "notes": ["A learned potential took the relaxation's first steps, and DFT finished it. No distortion of lower symmetry was looked for, except any that an order of spins or orbitals brings, so the crystal may be unstable against one.", "The values with spin–orbit coupling rest on a further run, with no atom moved and the spins started along c. All the others leave it out. In our tests on four compounds of Pb, formation energies lay 0.12 eV per atom below measured enthalpies on average without the coupling, and 0.03 below with it.", "The hull is built from a list of measured and predicted phases of these elements, in the same method. Most of those were relaxed by a learned potential and then loosely by DFT, which in a few left the potential's cell as it was.", "The energies of the metals with a U, and of O₂, F₂ and Cl₂, each have a shift that is fitted to measured formation enthalpies.", "The states at the Fermi level are averaged over about 0.1 eV.", "A label such as Bi1 counts that element's sites, in the structure's order.", "The formation energy is relative to rhombohedral Bi, Ni's fitted energy, Mn's fitted energy and O₂'s fitted energy.", "r²SCAN+U can choose the wrong magnetic order, or give one to a crystal that really has none."], "caution": "Some of these results are doubtful; see the notes after them.", "structure": {"cell": {"a": 9.452, "b": 5.614, "c": 13.276, "beta": 89.23}, "sites": [["Bi", "4e", 0, 0.0339, 0.25], ["Bi", "8f", 0.179, 0.482, 0.4262], ["Ni", "4a", 0, 0, 0], ["Mn", "8f", 0.1618, 0.4937, 0.1687], ["O", "4e", 0, 0.5828, 0.25], ["O", "8f", 0.0422, 0.2501, 0.1049], ["O", "8f", 0.1189, 0.2514, 0.5678], ["O", "8f", 0.1877, 0.0847, 0.9237], ["O", "8f", 0.2153, 0.2333, 0.2638]], "relaxed_in": "r²SCAN+U (U = 2.4 eV on Ni and 1.7 eV on Mn)", "before_relaxation": {"source": "a calculated one from the Materials Project", "space_group": "C2/c", "cell": {"a": 9.525, "b": 5.642, "c": 13.472, "beta": 90.06}, "sites": [["Bi", "4e", 0, 0.0264, 0.25], ["Bi", "8f", 0.1706, 0.4739, 0.4213], ["Ni", "4a", 0, 0, 0], ["Mn", "8f", 0.1647, 0.4972, 0.1673], ["O", "4e", 0, 0.5929, 0.25], ["O", "8f", 0.0425, 0.2519, 0.1043], ["O", "8f", 0.1214, 0.2518, 0.5657], ["O", "8f", 0.1768, 0.0897, 0.9141], ["O", "8f", 0.2134, 0.2492, 0.2687]]}}, "values": {"formation_energy_eV_per_atom": -1.522, "energy_above_hull_meV_per_atom": 68, "band_gap_eV": 0.0, "states_at_fermi_level_per_eV_per_atom": 0.07, "unenhanced_sommerfeld_coefficient_mJ_per_K2_per_mol_of_atoms": 0.17, "density_g_per_cm3": 8.86, "volume_Å3_per_atom": 11.74, "magnetic_order": "ferromagnetic", "kind_of_order_is_decided_in_this_method": false, "net_moment_μB_per_formula_unit": 9.0, "formation_energy_with_spin_orbit_eV_per_atom": -1.425, "band_gap_with_spin_orbit_eV": 0.0, "states_at_fermi_level_with_spin_orbit_per_eV_per_atom": 0.07, "dimensions_of_bonding": 3, "is_polar": false, "nearest_neighbours_Å": {"Mn–O": 1.92, "Ni–O": 2.02, "Bi–O": 2.31}, "neighbours": {"Bi1": "12 O (5 at 2.31 to 2.53 and 7 at 3.00 to 3.18 Å)", "Bi2": "10 O (6 at 2.32 to 2.59 and 4 at 2.96 to 3.08 Å) [2 more O at 3.18 to 3.19 Å]", "Ni": "6 O (4 at 2.02 and 2 at 2.09 Å) [NiO₆ octahedron, angles 84 to 96°]", "Mn": "6 O at 1.92 to 2.00 Å [MnO₆ octahedron, angles 84 to 95°]", "O1": "2 Mn at 1.93 Å (150° apart) and 3 Bi (1 at 2.53 and 2 at 2.96 Å)", "O2 and O3": "1 Mn at 1.97 to 2.00 Å, 1 Ni at 2.02 Å (Mn–O–Ni 154 to 156°) and 2 Bi at 2.31 to 2.50 Å", "O4": "1 Mn at 1.92 Å, 1 Ni at 2.09 Å (Mn–O–Ni 151°) and 3 Bi (1 at 2.43, 1 at 2.44 and 1 at 3.00 Å)", "O5": "2 Mn at 2.00 Å (158° apart) and 2 Bi at 2.33 and 2.59 Å"}, "shortest_distances_of_other_pairs_Å": {"Bi–Mn": 3.18, "Bi–Ni": 3.2, "Bi–Bi": 3.54, "Mn–Mn": 3.72, "Ni–Mn": 3.88}, "lowest_mixture_of_other_formulas": [{"formula": "BiMn2O5", "space_group": "Pbam", "share_of_atoms": 0.533, "formation_energy_eV_per_atom": -1.814, "structure_is_from": "the Materials Project"}, {"formula": "Bi2O3", "space_group": "P2_1/c", "share_of_atoms": 0.333, "formation_energy_eV_per_atom": -1.373, "structure_is_from": "the Materials Project"}, {"formula": "NiO", "space_group": "Fm-3m", "share_of_atoms": 0.133, "formation_energy_eV_per_atom": -1.234, "structure_is_from": "the Materials Project"}], "energy_above_that_mixture_meV_per_atom": 68}, "notes_on_the_results": {"notes": ["Through its 12 O, Bi1 shares faces with 6 Bi, 2 Ni and 6 Mn, and corners with 12 Bi. Through its 10 O, Bi2 shares faces with 4 Bi, 1 Ni and 3 Mn, edges with 2 Bi, 2 Ni and 2 Mn, and corners with 8 Bi. Through its 6 O, Ni shares faces with 4 Bi, edges with 4 Bi, and corners with 6 Mn. Through its 6 O, Mn shares faces with 6 Bi, edges with 2 Bi, and corners with 3 Ni and 3 Mn (Mn–O–Mn 150 to 158°).", "No other structure of this formula was found to lie lower.", "The magnetic order is undecided, since the lowest states are too close to rank with confidence.", "The gap depends on the order: in r²SCAN+U and on the same k-points, another state, with opposed spins and no net moment, has a gap of 0.37 eV.", "Occupations of the d shells' natural orbitals, out of 1 for each spin, with U = 1.7 eV on Mn and 2.4 eV on Ni: Ni, majority 1.00 × 3, 0.98, 0.97 and minority 1.00, 0.99 × 2, 0.16, 0.15; Mn, majority 1.00 × 2, 0.99, 0.76, 0.54 and minority 0.25, 0.20, 0.10 × 2, 0.08.", "The electrons with a U may settle in several states, and this is the lowest that a search found in this cell.", "It has no gap, as the valence and conduction bands overlap, by at least 0.21 eV.", "With spin–orbit coupling it has no gap, as the valence and conduction bands, of both spins together, overlap by at least 0.19 eV. Without it there is none, as they overlap by at least 0.21 eV. The two overlaps come from different k-points, so a change in them needn't all be the coupling's.", "The crystal comes out as a metal with its U, which suits insulators: a U favours moments, and an order of charges or orbitals that would open a gap can be missed."]}, "run_times": {"relaxation_and_ground_state": ["The learned potential PET-OMat, first guess at the structure, which DFT may not use (30 atoms): 15 s on 4 vCPUs (AMD EPYC).", "r²SCAN+U single point, 21 runs (spin-polarised): from 14 s (30 atoms, 32 k-points) to 6.7 min (120 atoms, 72 k-points) on 16 vCPUs (AMD EPYC), summing to 22 min.", "r²SCAN+U single point, 2 runs (30 atoms, 16 k-points, spin-polarised, light settings): 24 to 27 s each on 4 vCPUs (AMD EPYC).", "r²SCAN+U search for the lowest filling of the orbitals, 2 runs (30 atoms, 9 k-points, spin-polarised, light settings): 34 s to 3.4 min each on 4 vCPUs (AMD EPYC).", "r²SCAN+U relaxation, 6 runs (spin-polarised): from 44 s (30 atoms, 54 k-points, 7 steps) to 11 min (120 atoms, 36 k-points, 11 steps) on 16 vCPUs (AMD EPYC), summing to 20 min.", "r²SCAN+U single point with band energies, 3 runs (30 atoms, 288 k-points, spin-polarised): from 66 s (bands at 26 k-points) to 2.0 min (bands at 164 k-points) on 16 vCPUs (AMD EPYC), summing to 4.5 min.", "r²SCAN+U single point with density of states (30 atoms, 54 k-points, 432-point k-mesh for the density of states, spin-polarised): 37 s on 16 vCPUs (AMD EPYC).", "r²SCAN+U+SOC single point with density of states (30 atoms, 54 k-points, 432-point k-mesh for the density of states): 2.6 min on 16 vCPUs (AMD EPYC).", "r²SCAN+U+SOC single point with band energies (30 atoms, 54 k-points, bands at 16 k-points): 86 s on 16 vCPUs (AMD EPYC).", "Together these used 14 vCPU-hours."]}}